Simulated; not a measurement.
{"formula": "Hg2RhV2S6", "space_group": "C2/m", "property": "magnetic ground state among collinear orders", "method": {"name": "r²SCAN+rVV10", "program": "dft", "known_error": "On metals of V to Ni other than oxides and halides in our tests, it told rightly whether a magnet has a net moment or is an antiferromagnet in 82 of 96, made strong magnets' net moments 14% too large on average, and gave moments to 13 of 22 that have no magnetic order. Its competing phases and elements may have used any of our builds. Put on one zero, their energies agreed within 0.13 meV per atom in nine of ten, but about one magnetic run in fifty ended in another state."}, "notes": ["The moments are spins alone, and a site's is that within a sphere whose radius is about 0.4 of its atom's shortest bond.", "A label such as S1 counts that element's sites, in the structure's order.", "The values with spin–orbit coupling rest on a further run, with no atom moved and the spins started along c. All the others leave it out.", "The polarisation is averaged over about 0.1 eV.", "Moments that are too large can reverse the polarisation's sign, as they do in iron.", "In our tests, without rVV10, r²SCAN made most magnetic metals' net moments too large, a few by over half. A weak moment can be several times too large, and even a large one may not be real.", "Without a U, r²SCAN+rVV10 can turn an insulating sulfide or selenide with moments into a metal, as r²SCAN did GaV₄S₈ in our tests, though most such metals had no gap in HSE06 either."], "caution": "Some of these results are doubtful; see the notes after them.", "values": {"magnetic_order": "ferromagnetic", "kind_of_order_is_decided_in_this_method": false, "net_moment_μB_per_formula_unit": 1.66, "magnetisation_T": 0.081, "site_moments_μB": {"Rh": -0.04, "V": 0.95, "S1": -0.07, "S2": -0.08}, "spin_polarisation_at_fermi_level_percent": 86, "with_spin_orbit": {"sizes_of_spin_moments_μB": {"V": 0.95}, "net_spin_moment_μB_per_formula_unit": 1.67}, "without_it_on_the_same_k_points": {"sizes_of_spin_moments_μB": {"V": 0.96}, "net_spin_moment_μB_per_formula_unit": 1.67}, "list_of_orders": [{"order": "parallel spins", "energy_meV_per_magnetic_atom": 0}, {"order": "spins opposed in none of the V–V pairs at 2.92 Å, none at 3.52 Å and all at 8.77 Å", "energy_meV_per_magnetic_atom": 0.8}, {"order": "spins opposed in none of the V–V pairs at 2.92 Å, half at 3.52 Å and half at 8.77 Å", "energy_meV_per_magnetic_atom": 10.2}, {"order": "spins opposed in none of the V–V pairs at 2.92 Å, half at 3.52 Å and none at 8.77 Å", "energy_meV_per_magnetic_atom": 12.1}, {"order": "spins opposed in all of the V–V pairs at 2.92 Å, none at 3.52 Å and none at 8.77 Å (0.6 μB on V)", "energy_meV_per_magnetic_atom": 32}]}, "structure": {"cell": {"a": 5.533, "b": 10.229, "c": 8.748, "beta": 104.98}, "sites": [["Hg", "4g", 0, 0.2466, 0], ["Rh", "2c", 0, 0, 0.5], ["V", "4h", 0, 0.3572, 0.5], ["S", "4i", 0.4097, 0, 0.6826], ["S", "8j", 0.0974, 0.1732, 0.3443]], "relaxed_in": "r²SCAN+rVV10", "starting_structure": "a calculated one from the Alexandria database"}, "ground_state": {"method": "r²SCAN+rVV10", "program": "dft", "energy_above_hull_meV_per_atom": 122}, "notes_on_the_results": {"notes": ["By their coarse meshes of k-points, the list's energies can be several meV off.", "The magnetic order is undecided, since the lowest states are too close to rank with confidence. One of them has opposed spins and no net moment, and the values are for another.", "This is the lowest state found from 12 collinear starts. The list's distances and energies, per V, are from rougher runs with fewer k-points, on the structure relaxed from parallel spins. With the two compared states relaxed and with the full k-points, the best other state lies 1.8 meV per V higher. The list leaves out further states, from +13.1 up."]}}